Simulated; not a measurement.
{"formula": "FeTe2O5", "space_group": "Pna2_1", "property": "magnetic ground state among collinear orders", "method": {"name": "r²SCAN+U (U = 2.5 eV on Fe)", "program": "dft", "known_error": "On oxides and halides with a U in our tests, it told rightly whether a magnet has a net moment or is an antiferromagnet in 158 of 184, missed measured ordered moments by 0.3 μB on average, and gave an order to 10 of 11 that really have none. Its competing phases and elements may have used any of our builds. Put on one zero, their energies agreed within 0.13 meV per atom in nine of ten, but about one magnetic run in fifty ended in another state."}, "notes": ["The moments are spins alone, and a site's is that within a sphere whose radius is about 0.4 of its atom's shortest bond.", "A label such as O1 counts that element's sites, in the structure's order.", "The values with spin–orbit coupling rest on a further run, with no atom moved and the spins started along c. All the others leave it out.", "In our tests on oxides, the gap in r²SCAN with a U missed measured ones by 0.5 eV on average, and was about as often too wide as too narrow.", "With a U, an order of the d orbitals can distort a crystal far more than it really does."], "caution": "Some of these results are doubtful; see the notes after them.", "structure": {"cell": {"a": 6.105, "b": 10.836, "c": 7.277}, "sites": [["Fe", "4a", 0.2485, 0.1936, 0], ["Te", "4a", 0.0116, 0.4059, 0.363], ["Te", "4a", 0.0143, 0.9046, 0.1297], ["O", "4a", 0.0533, 0.3199, 0.1428], ["O", "4a", 0.0536, 0.8181, 0.3475], ["O", "4a", 0.1792, 0.545, 0.3065], ["O", "4a", 0.1861, 0.0422, 0.1897], ["O", "4a", 0.2488, 0.815, 0.9935]], "relaxed_in": "r²SCAN+U (U = 2.5 eV on Fe)", "starting_structure": "a calculated one from the Alexandria database"}, "values": {"magnetic_order": "antiferromagnetic", "kind_of_order_is_decided_in_this_method": true, "net_moment_μB_per_formula_unit": 0.0, "site_moments_μB": {"Fe": [3.48, -3.48], "O1": [0.05, -0.05], "O2": [0.03, -0.03]}, "with_spin_orbit": {"sizes_of_spin_moments_μB": {"Fe": 3.48}}, "without_it_on_the_same_k_points": {"sizes_of_spin_moments_μB": {"Fe": 3.48}}, "list_of_orders": [{"order": "the ground state's order (spins opposed in none of the Fe–Fe pairs at 3.29 Å and all at 6.33 Å)", "energy_meV_per_magnetic_atom": -2.0}, {"order": "spins opposed in none of the Fe–Fe pairs at 3.29 Å and half at 6.33 Å", "energy_meV_per_magnetic_atom": -1.3}, {"order": "spins opposed in half of the Fe–Fe pairs at 3.29 Å and all at 6.33 Å", "energy_meV_per_magnetic_atom": -0.5}, {"order": "spins opposed in half of the Fe–Fe pairs at 3.29 Å and none at 6.33 Å", "energy_meV_per_magnetic_atom": -0.5}, {"order": "spins opposed in all of the Fe–Fe pairs at 3.29 Å and none at 6.33 Å", "energy_meV_per_magnetic_atom": -0.1}, {"order": "parallel spins", "energy_meV_per_magnetic_atom": 0}]}, "ground_state": {"method": "r²SCAN+U", "program": "dft", "energy_above_hull_meV_per_atom": 23}, "notes_on_the_results": {"notes": ["By their coarse meshes of k-points, the list's energies can be several meV off.", "The crystal's relaxation began in space group Pbcn with 32 atoms in the primitive cell, and didn't keep that symmetry.", "Spins are parallel out to 6.11 Å, and opposed in all of the Fe–Fe pairs at 6.33 Å and in all at 6.35 Å. The spins form alternating (001) layers, 3.6 Å apart.", "This is the lowest state found from 13 collinear starts. The list's distances and energies, per Fe, are from rougher runs with fewer k-points, on the structure relaxed from parallel spins. With the full k-points, and relaxed only where that promised a gain, this state lies 2.0 meV per Fe below parallel spins. Relaxing this order promised next to no gain, so its structure is the one to which the parallel start relaxed. The list leaves out further states, from −0.4 up.", "The electrons with a U may settle in several states, and this is the lowest that a search found in this cell. The orbitals with a U have less symmetry than the starting structure, and the atoms were free to follow."]}}